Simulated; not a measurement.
{"formula": "SrPS4", "space_group": "P-1", "property": "lattice thermal conductivity", "of": {"temperature_K": 600}, "method": {"name": "the phonons' Boltzmann equation with three-phonon, four-phonon and isotope scattering, and wave-like tunnelling between branches, on forces from r²SCAN+rVV10", "program": "The DFT code, phono3py 4.13 and FourPhonon 1.3, with our own scripts for the force constants", "known_error": "In our tests near 300 K, some in PBEsol, crystals that were too anharmonic for this method or had imaginary modes came out at 0.3 to 4 times the measured value."}, "notes": ["The crystal is taken as perfectly ordered, and any mixing of its elements on one kind of site, as in a solid solution, would usually lower the conductivity, and greatly if their masses differ widely.", "An element's sites are numbered in the order in which the structure lists them.", "Wavevectors q are in the reciprocal axes of the conventional cell.", "The remaining notes are on the crystal's structure and ground state.", "The gap in r²SCAN+rVV10 is typically 20 to 30% too narrow, by our tests."], "caution": "Some of these results are doubtful; see the notes after them.", "structure": {"cell": {"a": 6.188, "b": 6.975, "c": 7.587, "alpha": 81.8, "beta": 86.6, "gamma": 66.59}, "sites": [["Sr", "2i", 0.1704, 0.236, 0.2793], ["P", "2i", 0.2091, 0.2168, 0.7544], ["S", "2i", 0.0828, 0.6813, 0.0974], ["S", "2i", 0.2561, 0.9545, 0.6453], ["S", "2i", 0.2805, 0.4379, 0.5899], ["S", "2i", 0.4898, 0.8658, 0.078]], "relaxed_in": "r²SCAN+rVV10", "starting_structure": "a calculated one from the Alexandria database"}, "values": {"conductivity_W_per_m_K": null}, "ground_state": {"method": "r²SCAN+rVV10", "program": "dft", "energy_above_hull_meV_per_atom": 61, "magnetic_order": "none"}, "notes_on_the_results": {"notes": ["The conductivity isn't settled, since at 600 K the calculated widths of its phonons are on average 9.9% of their frequencies, and we trust this perturbation theory only up to 8%. The fitted force constants give no imaginary phonon.", "The solution itself came to 0.61 W/(m K), as a mean over directions. That and the figures below may be far off, and count as no values. In our tests, crystals that were too anharmonic mostly came out at 0.4 to 0.9 times their measured conductivities, but CuI at 4 times. The force constants were fitted to the forces in 142 randomly displaced supercells, with Born charges found by perturbation theory with r²SCAN.", "By direction, the solution came to 0.50 W/(m K) along a, 0.52 along b and 0.68 along c, and its principal values are 0.41, 0.62 and 0.82. The lowest lies 30° from a.", "The heat capacity is 1.60 MJ/(m³ K). In displacements as large as classical thermal motion's, the cubic forces are 24% of the harmonic ones. The strongest bonds set that figure, which says little of a loosely held atom. Over all the modes, most of which carry little heat, the phonons' widths are on average 9.9% of their frequencies. Four-phonon collisions make 24% of the scattering of those that carry the heat.", "Half of the heat is carried by phonons below 30 cm⁻¹, and nine tenths below 141, in a spectrum that reaches 634 and whose widest gap runs from 294 to 393. Half is carried by free paths of over 5.4 nm, in modes that hold 0.73% of the heat capacity. Half is carried by phonons that are faster than 2.4 km/s, and half by those that live longer than 2.1 ps. These medians follow whichever modes still carry the heat, so more scattering can raise them. Those figures are of the mean over directions. In the worst one, half of the heat is carried by modes that hold 0.18% of the heat capacity, and the carriers' velocities have a median component that way of 1.8 km/s, and their lifetimes a median of 2.9 ps. In the best, those are 0.63%, 1.9 km/s and 1.5 ps.", "By frequency, in steps of 20 cm⁻¹ from zero, the shares of the heat are 24, 39, 11, 7, 4, 3, 2, 2, 2 and 1%, with 5% above 200. By branch, counted from the lowest at each wavevector, the first 6 carry 28, 27, 16, 6, 3 and 3%, and the other 30 together 18%.", "These are the 8 modes with the largest shares of the heat on this mesh of 729 wavevectors, each with its number of equivalent wavevectors, its frequency, speed and lifetime, and their joint share: branch 2 at q = (0, 1/9, 0), ×2, 15 cm⁻¹, 2.9 km/s, 16 ps, 2.7%; branch 1 at q = (0, 1/9, 0), ×2, 12 cm⁻¹, 3.3 km/s, 12 ps, 2.3%; branch 3 at q = (0, 0, 1/9), ×2, 22 cm⁻¹, 4.8 km/s, 6.1 ps, 2.2%; branch 2 at q = (0, 0, 1/9), ×2, 12 cm⁻¹, 2.8 km/s, 16 ps, 2.1%; branch 3 at q = (0, 1/9, 0), ×2, 23 cm⁻¹, 4.1 km/s, 6.3 ps, 2.0%; branch 1 at q = (1/9, 1/9, 1/9), ×2, 13 cm⁻¹, 3.2 km/s, 8.1 ps, 1.5%; branch 2 at q = (1/9, 2/9, 0), ×2, 25 cm⁻¹, 3.5 km/s, 7.8 ps, 1.3%; branch 2 at q = (1/9, 0, 0), ×2, 18 cm⁻¹, 2.6 km/s, 8.9 ps, 1.3%. The modes nearest Γ also stand for the longer waves that the mesh misses, so their shares, and those of the lowest frequencies, depend on the mesh. The four-phonon rates are sampled at random, so the lifetime and share of a mode that is scattered mostly that way can be far off.", "It would be 22% higher without four-phonon scattering, the same with one isotope of each element, and the same by relaxation times, which treat every collision as resisting the flow. Tunnelling between modes gives 40% of it, or 0.25 W/(m K), which is left out of the shares of the heat above. Our own correction for the longest sound waves, which phono3py's mesh samples poorly, gives 8% of the conductivity. In grains of 100 nm, whose walls scatter every phonon, it is 0.58 W/(m K), or 95% as much. That includes 0.25 W/(m K) of tunnelling, which was calculated again with the walls' scattering added to the modes' widths. Of the heat in those grains, tunnelling aside, half is carried below 33 cm⁻¹ and nine tenths below 154, and the lowest three branches carry 68%. With tunnelling, the conductivity within such a grain is 0.46 W/(m K) along a, 0.49 along b and 0.64 along c. Tunnelling isn't calculated again for the mean values without four-phonon scattering and with one isotope of each element, but is held at 0.25 W/(m K).", "By the fitted force constants, the lowest optical mode at Γ is 47 cm⁻¹, with 85% of its kinetic energy on Sr and 14% on S; and the lowest mode of the waves that double the cell, at q = (1/2, 1/2, 0), is 22 cm⁻¹, with 51% of its kinetic energy on S (15% on S4 and 15% on S1), 37% on Sr and 12% on P. Under 40 cm⁻¹ the fit can be off by tens of cm⁻¹, and can hide a weak instability. A mode can be low because its atoms are heavy, so these shares needn't show which atom is held most loosely.", "At 600 K its phonons are strongly damped. Heat then also shifts their frequencies, which is left out, and can change the value by a third or more.", "A separate calculation of its harmonic spectrum, by frozen waves, found no imaginary mode at its own wavevectors."]}, "run_times": {"this_property": ["Drawing of randomly displaced supercells: 2 s on 4 vCPUs (AMD EPYC).", "r²SCAN+rVV10 single point, 146 runs: from 5 s (48 atoms, 6 k-points) to 19 s (60 atoms, 12 k-points) on 16 vCPUs, summing to 23 min.", "r²SCAN DFPT permittivity and Born charges with their ground state (12 atoms, 60 k-points, further k-points of its own for the field's response): 22 s on 16 vCPUs (AMD EPYC).", "phono3py and FourPhonon, phonon Boltzmann transport with three-phonon scattering and randomly sampled four-phonon processes, after a fit of force constants to given forces (12 atoms, 729 three-phonon q-points): 7.4 min on 16 vCPUs (Intel Xeon).", "Together these used 8.3 vCPU-hours."]}}